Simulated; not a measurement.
{"formula": "AgCuCdSiSe4", "space_group": "I-4", "property": "Seebeck coefficient against doping and temperature", "of": {"carriers": "electrons"}, "method": {"name": "Boltzmann equation at a constant relaxation time, on HSE06's bands with spin–orbit coupling, as our own script fitted them to its levels and r²SCAN's", "program": "The DFT code and BoltzTraP2 26.3.1", "known_error": "In our tests on 16 doped crystals with gaps under 1 eV in r²SCAN, it missed 66 measured coefficients by 20 μV/K in the median, and nine in ten by under 70."}, "notes": ["BoltzTraP2 interpolated the bands from 223 k-points that symmetry leaves distinct, and misses further points near the edges by about 1 meV.", "Each mass is that of one parabolic band with as many electrons and the same conductivity or Seebeck coefficient.", "The values without an axis are for grains of all orientations side by side.", "While one sign of carrier conducts, the coefficient depends on how the relaxation time changes with energy, and not on its length. The second set of values has scattering in proportion to the density of states, which in doped crystals missed measurements by more, nearly always falling short, and sometimes had the wrong sign.", "The highest power factor is sought among the dopings of 10¹⁷ to 10²¹ per cm³ that give the coefficient the carriers' own sign, and leave the Fermi level within 0.5 eV of the gap.", "Doping only moves the Fermi level in the static crystal's bands, which is crude at 10²¹ per cm³. Phonon drag and polarons are left out, and whether the crystal can be so doped or so heated isn't calculated.", "The remaining notes are on the crystal's structure and ground state.", "r²SCAN puts Cu's and Ag's filled d levels too high, so such a compound's gap is typically 0.6 to 1.1 eV too narrow, and can close."], "caution": "Some of these results are doubtful; see the notes after them.", "values": {"net_doping_per_cm3": [1e+18, 1e+19, 1e+20, 1e+21], "seebeck_coefficient_microvolt_per_K": {"300 K": [-242, -88, -24, null], "600 K": [-334, -154, -49, null], "900 K": [-391, -204, -76, null]}, "seebeck_coefficient_with_scattering_by_density_of_states_microvolt_per_K": {"300 K": [-191, -53, -5, null], "600 K": [-276, -104, -11, null], "900 K": [-328, -144, -19, null]}, "seebeck_coefficient_by_axis_microvolt_per_K": {"a": {"300 K": [-243, -88, -24, null], "600 K": [-334, -155, -49, null], "900 K": [-392, -205, -77, null]}, "c": {"300 K": [-242, -87, -24, null], "600 K": [-332, -153, -47, null], "900 K": [-389, -202, -73, null]}}, "conductivity_over_relaxation_time_1e18_per_ohm_m_s": {"300 K": [0.19, 1.8, 12, null], "600 K": [0.18, 1.7, 12, null], "900 K": [0.16, 1.5, 12, null]}, "conductivity_over_relaxation_time_by_axis_1e18_per_ohm_m_s": {"a": {"300 K": [0.2, 1.8, 13, null], "600 K": [0.18, 1.7, 13, null], "900 K": [0.17, 1.6, 12, null]}, "c": {"300 K": [0.18, 1.6, 11, null], "600 K": [0.16, 1.5, 11, null], "900 K": [0.15, 1.4, 10, null]}}, "undoped_seebeck_coefficient_microvolt_per_K": {"900 K": -529}, "undoped_seebeck_coefficient_with_scattering_by_density_of_states_microvolt_per_K": {"900 K": -730}, "undoped_seebeck_coefficient_by_axis_microvolt_per_K": {"a": {"900 K": -523}, "c": {"900 K": -543}}, "undoped_conductivity_over_relaxation_time_1e18_per_ohm_m_s": {"900 K": 0.0016}, "undoped_conductivity_over_relaxation_time_by_axis_1e18_per_ohm_m_s": {"a": {"900 K": 0.0017}, "c": {"900 K": 0.0015}}, "undoped_carriers_of_each_sign_per_cm3": {"900 K": 8400000000000000.0}, "fermi_level_above_the_conduction_band_bottom_eV": {"300 K": [0.0, 0.11, 0.44, null], "600 K": [-0.07, 0.09, 0.43, null], "900 K": [-0.16, 0.05, 0.41, null]}, "conductivity_mass_in_electron_masses": {"300 K": [0.15, 0.16, 0.23, null], "600 K": [0.16, 0.17, 0.24, null], "900 K": [0.17, 0.18, 0.24, null]}, "seebeck_mass_in_electron_masses": {"300 K": [0.14, 0.14, 0.17, null], "600 K": [0.14, 0.15, 0.18, null], "900 K": [0.15, 0.15, 0.19, null]}, "highest_power_factor_over_relaxation_time_1e10_W_per_m_K2_s": {"300 K": 1.5, "600 K": 4.0, "900 K": 7.2}, "doping_at_that_power_factor_per_cm3": {"300 K": 4e+18, "600 K": 1e+19, "900 K": 3e+19}, "seebeck_coefficient_at_that_power_factor_microvolt_per_K": {"300 K": -136, "600 K": -135, "900 K": -134}, "gap_of_these_bands_eV": 1.32}, "structure": {"cell": {"a": 5.832, "c": 11.269}, "sites": [["Ag", "2a", 0, 0, 0], ["Cu", "2b", 0, 0, 0.5], ["Cd", "2c", 0, 0.5, 0.25], ["Si", "2d", 0, 0.5, 0.75], ["Se", "8g", 0.2054, 0.2622, 0.6265]], "relaxed_in": "r²SCAN", "starting_structure": "a calculated one from the Open Quantum Materials Database"}, "ground_state": {"method": "r²SCAN", "program": "dft", "energy_above_hull_meV_per_atom": 12, "magnetic_order": "none"}, "notes_on_the_results": {"notes": ["The bands are r²SCAN's, corrected by a fit to HSE06's own levels at 37 k-points. Near the edges the fit misses a point that is left out of it by about 6 meV, on average.", "The bands have a gap of 1.32 eV, against a gap of 0.62 eV in r²SCAN with spin–orbit coupling.", "Within 0.3 eV of their bottom, the conduction bands have minima at Γ (one valley).", "The undoped values hang on the gap, and the coefficient above all on the assumption that electrons and holes have the same relaxation time. At 900 K they hold only for a perfect crystal, since a real one's defects can outnumber so few carriers. At 300 and 600 K the gap is too wide for the sums to give them.", "A null Seebeck coefficient at one doping is where the Fermi level would lie over 0.5 eV beyond the gap, which wasn't calculated."]}, "run_times": {"this_property": ["r²SCAN+SOC single point with band energies, 8 runs (8 atoms, 5×5×5 k-mesh): from 14 s (bands at 3 k-points) to 33 s (bands at 68 k-points) on 16 vCPUs (AMD EPYC), summing to 3.0 min.", "Gaussian-process model of a hybrid's correction to the bands, 3 runs: 1 to 2 s each on 4 vCPUs (AMD EPYC), summing to 4 s.", "HSE06+SOC single point with band energies, 2 runs (8 atoms, 16 k-points, light settings): 3.2 min (bands at 18 k-points) and 3.5 min (bands at 14 k-points) on 16 vCPUs (AMD EPYC).", "BoltzTraP2, band interpolation and Boltzmann transport (8 atoms, 10 bands, 223 irreducible k-points): 12 s on 4 vCPUs (AMD EPYC).", "BoltzTraP2, band interpolation and search for valleys (8 atoms, 10 bands, 223 irreducible k-points): 11 s on 4 vCPUs (AMD EPYC).", "Together these used 2.6 vCPU-hours."]}}